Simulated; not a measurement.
{"formula": "Y5Al", "space_group": "C2/m", "property": "magnetic ground state among collinear orders", "method": {"name": "r²SCAN", "program": "dft", "known_error": "On metals with no moment on V to Ni or in an f shell in our tests, it told rightly whether a magnet has a net moment or is an antiferromagnet in 4 of 7, gave moments to 7 of 18 that have no magnetic order, and made weak magnets' moments several times too large. Its competing phases and elements may have used any of our builds. Put on one zero, their energies agreed within 0.13 meV per atom in nine of ten, but about one magnetic run in fifty ended in another state."}, "notes": ["The moments are spins alone, and a site's is that within a sphere whose radius is about 0.4 of its atom's shortest bond.", "A label such as Y2 counts that element's sites, in the structure's order.", "r²SCAN can give a metal moments that are too large, or that the real one lacks, and can choose the wrong order."], "caution": "Some of these results are doubtful; see the notes after them.", "values": {"magnetic_order": "antiferromagnetic", "kind_of_order_is_decided_in_this_method": true, "net_moment_μB_per_formula_unit": 0.0, "site_moments_μB": {"Y2": [0.3, -0.3], "Y3": [0.04, -0.04]}, "list_of_orders": [{"order": "the ground state's order (spins opposed in none of the Y2–Y2 pairs at 3.74 Å, all at 5.20 Å and all at 6.29 Å)", "energy_meV_per_magnetic_atom": -22}, {"order": "weak moments", "energy_meV_per_magnetic_atom": -15.0}, {"order": "spins opposed in all of the Y1–Y1 pairs at 6.49 Å (0.3 μB on only 1/3 of the Y)", "energy_meV_per_magnetic_atom": -13.5}, {"order": "parallel spins", "energy_meV_per_magnetic_atom": 0}]}, "structure": {"cell": {"a": 12.465, "b": 3.75, "c": 8.417, "beta": 112.16}, "sites": [["Y", "2a", 0, 0, 0], ["Y", "4i", 0.3327, 0, 0.1976], ["Y", "4i", 0.3585, 0, 0.6362], ["Al", "2c", 0, 0, 0.5]], "relaxed_in": "r²SCAN", "starting_structure": "a calculated one from the Alexandria database"}, "ground_state": {"method": "r²SCAN", "program": "dft", "energy_above_hull_meV_per_atom": 51}, "notes_on_the_results": {"notes": ["By their coarse meshes of k-points, the list's energies can be several meV off.", "Spins are parallel out to 3.75 Å, and opposed in all of the Y2–Y2 pairs at 5.22 Å and in all at 6.24 Å. The spins form (100) layers 1.9 to 3.9 Å apart, two up and two down.", "This is the lowest state found from 13 collinear starts. The list's distances and energies, per magnetic atom, are from rougher runs with fewer k-points, on the structure relaxed from parallel spins. With the two compared states relaxed and with the full k-points, this state lies 24 meV per magnetic atom below parallel spins. The list leaves out further states, from −13.1 up. The atoms that count as magnetic here are 2/5 of the Y."]}}